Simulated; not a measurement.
{"formula": "NaCoF4", "space_group": "P2_1/c", "property": "band gap", "method": {"name": "HSE06, without phonons or spin–orbit coupling", "program": "dft", "known_error": "In our tests on 44 magnetic insulators of 3d metals, HSE06 missed the measured gap, mostly an edge of absorption, by 0.7 eV on average, and was usually too wide."}, "notes": ["Excitations within a partly filled d shell can absorb light far below this gap.", "Coordinates of k are in the reciprocal axes of the conventional cell.", "The remaining notes are on the crystal's structure and ground state.", "r²SCAN+U can choose the wrong magnetic order, or give one to a crystal that really has none."], "structure": {"cell": {"a": 5.722, "b": 4.947, "c": 5.589, "beta": 108.87}, "sites": [["Na", "2a", 0, 0, 0], ["Co", "2d", 0.5, 0, 0.5], ["F", "4e", 0.193, 0.1493, 0.4007], ["F", "4e", 0.3832, 0.719, 0.6868]], "relaxed_in": "r²SCAN+U (U = 2.3 eV on Co)", "starting_structure": "a calculated one from the Open Quantum Materials Database"}, "values": {"band_gap_eV": 4.43, "gap_type": "direct", "valence_top_at": "zone-boundary point k = (0.5, 0.5, −0.5)", "conduction_bottom_at": "zone-boundary point k = (0.5, 0.5, −0.5)", "least_direct_gap_eV": 4.43, "sizes_of_the_largest_moments_within_atomic_spheres_μB": {"Co": 3.15, "F": 0.15}}, "ground_state": {"method": "r²SCAN+U", "program": "dft", "energy_above_hull_meV_per_atom": 0, "band_gap_eV": 2.8, "magnetic_order": "antiferromagnetic"}, "run_times": {"this_property": ["HSE06 single point with band energies (12 atoms, 75 k-points, bands at 9 k-points, spin-polarised): 1.7 min on 16 vCPUs (Intel Xeon)."]}}